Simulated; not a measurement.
{"step": "AlH2(iPr-amd)* → AlH2* + iPr-amd*", "abbreviations": {"iPr-amd": "N,N'-diisopropylacetamidinate, C8H17N2"}, "face": "Cu(111)", "about": "Part of a network of reactions for the thermal atomic layer deposition of Cu on itself. The slab was cut from the crystal at rev-vdW-DF2's lattice (a = 3.608 Å), and is 6.2 Å thick, with its lowest 50% of atoms held. In rev-vdW-DF2's tests of this slab with Cl, CO and an adatom, a finer k-mesh than the energies' moved an energy of adsorption by up to 0.02 eV (1.4%), a wider cell (where the site was the same) by 0.03 eV (2.2%), and more held layers by 0.04 eV (3.0%), where the percentages are of those energies' mean size.", "method": "Plane-wave PAW DFT in our DFT code. rev-vdW-DF2 made the structures and vibrations, from starts that learned potentials proposed, and r²SCAN+rVV10, optB88-vdW and RPBE are single points on those structures. optB88-vdW is close kin to rev-vdW-DF2, so their agreement shows little, and RPBE has no dispersion, so it binds large fragments too weakly. A star marks what is adsorbed. Each fragment is alone in its cell on a clean face, where a film that grows is crowded and rough. Energies are electronic, with no zero-point energy unless they say so. The slab is Cu100, with its lowest 50 atoms held, in a cell of 1.41 nm² by 25 Å, with a dipole correction. Its k-mesh is 2×2 shifted for structures and 3×3 shifted for energies, which are extrapolated from a Gaussian smearing of 0.2 eV. Each energy had a search for lower electronic states. rev-vdW-DF2's also tested for a magnet, and the other methods have spin only where it found one. Wavenumbers are with the slab held still, so by the reduced mass the stretch of a bond to one of its atoms is too low, by up to about half where that atom is much the lighter. Reactants and products are each at their lowest found, and apart, from runs that aren't among those timed here. Free molecules and solids were relaxed in rev-vdW-DF2 too, in cells and meshes of their own, and each method has one cutoff for them and the slab. Atoms count as bonded within 1.22 times the sum of their covalent radii plus 0.1 Å, and hollows of different stacking aren't told apart.", "search": "The learned potential PET-MAD began 64 scans, and refined the lowest. Another learned potential climbed from 32 copies of the lowest tops. DFT tried 4 of the lowest paths, and a lower one may exist. Moves between sites and conformers are taken to be faster than the step. One calculator jumped between all these structures, which is the likely cause of any warning on its trajectory's energy.", "known_errors": ["Against 15 barriers of small molecules on Ru, Rh, Ir and NiAl, derived from measurements (three are those of functionals that match molecular beams, one of them RPBE), the mean absolute error was 0.41 eV (46% of the mean size) in rev-vdW-DF2, 0.50 (55%) in r²SCAN+rVV10, 0.35 (39%) in optB88-vdW and 0.16 (18%) in RPBE. On average rev-vdW-DF2 put the 7 from the gas 0.56 eV (77%) too low, the 5 splittings on the surface 0.29 eV (31%) too low and the 3 recombinations 0.28 eV (22%) too high. In rev-vdW-DF2, 29 differences between them of over 0.2 eV (0.87 on average) were 58% off, and 86% had the right sign. So rev-vdW-DF2 missed our pass mark (0.2 eV and 25%, with differences under 50% off and 85% right in sign). RPBE met it. Trends between faces are barely tested. No measured case had a halogen, a precursor or a large ligand, or was on Mo or a silicide.", "In all 26 whole reactions that were checked against tabulated enthalpies (of metal halides, carbonyls and RuO₄), all four methods put the way from the gaseous precursor to the film too far uphill, by a mean 1.6 to 1.9 eV a molecule (47% to 57% of the mean size). Their spread doesn't show this error, and how it's shared among the steps is unknown.", "A random 162 steps were searched again on PET-MAD alone, about three times as hard and from another seed. In rev-vdW-DF2 its top was over 0.1 eV lower (about 14% of a typical barrier) in 24, and that much higher in 11. Only 10 of the lower ones were converged saddles that lead to the products, and those were at most 0.5 eV lower.", "As a test of the program alone, VASP made r²SCAN+rVV10 single points on the same structures for 1099 steps of smaller fragments without spin. Its barriers differed from our DFT code's by a mean 0.004 eV (0.6% of their mean size), and by at most 0.03."], "outcome": "On the lowest proposed path DFT couldn't converge this step's saddle, so the barrier is only an estimate, which may be too high or too low. The top is no stationary point: DFT relaxed it with its reacting coordinates held where PET-MAD's path was highest, and with springs on any other bond within the adsorbate that was about to part. Its distances from the slab were held too, as a first relaxation slid away from that point or was otherwise unsound. ", "reaction_energy_eV": {"rev-vdW-DF2": 1.32, "r²SCAN+rVV10": 1.24, "optB88-vdW": 1.31, "RPBE": 2.01, "range": "0.77 eV, 52% of their mean size (0.08 eV without RPBE)", "signs": "agree"}, "in_rev-vdW-DF2": {"apart": {"AlH2(iPr-amd)*": "Al to 3 Cu; H to 1 Cu (×2)", "AlH2*": "Al to 3 Cu; H to 1 Cu", "iPr-amd*": "N to 1 Cu (×2)"}, "at_the_top": {"bonds_to_the_slab_Å": {"Al1–Cu(s)": [2.36, 2.37, 2.6], "N7–Cu(s)": [2.01], "N18–Cu(s)": [2.0], "H30–Cu(s)": [1.63]}, "own_bonds_Å": {"C2–C6": 1.51, "C6–N7": 1.35, "N7–C8": 1.48, "C8–C10": 1.51, "C8–C14": 1.54, "C6–N18": 1.34, "N18–C19": 1.49, "C19–C21": 1.53, "C19–C25": 1.53, "Al1–H29": 1.59, "Al1–H30": 1.77}, "bader_charge_e": 0.16, "bader_charges_e": {"Al1": 1.85, "C2": 0.01, "C6": 0.97, "N7": -1.07, "C8": 0.35, "C10": -0.0, "C14": 0.02, "N18": -1.11, "C19": 0.32, "C21": -0.01, "C25": 0.02}, "work_function_eV": {"clean": 5.04, "with_it": 4.08}, "d_band_centre_of_the_bonded_atoms_when_clean_eV": -2.45, "largest_move_of_a_slab_atom_Å": 0.27, "wavenumbers_cm-1": "81i 40 47 61 68 104 121 151 158 164 173 183 201 212 222 243 258 289 291 344 353 365 380 409 433 438 450 480 487 507 574 670 767 813 851 878 898 912 926 950 990 993 1014 1077 1083 1099 1107 1117 1144 1158 1261 1279 1296 1309 1318 1341 1347 1357 1357 1371 1376 1398 1400 1411 1424 1427 1431 1439 1442 1450 1455 1463 1864 2740 2768 2848 2868 2934 2945 2947 2959 2962 2987 3004 3006 3009 3027 3032 3042 3083", "structure_Å": "Al1 0.00 0.00 1.88; C2 3.39 3.27 3.75; H3 3.06 4.21 4.18; H4 4.36 3.46 3.25; H5 3.57 2.56 4.56; C6 2.45 2.74 2.68; N7 1.46 3.53 2.22; C8 0.87 4.47 3.21; H9 1.62 5.21 3.54; C10 -0.29 5.25 2.65; H11 -1.07 4.59 2.23; H12 0.06 5.99 1.89; H13 -0.76 5.86 3.44; C14 0.35 3.68 4.43; H15 1.14 3.09 4.92; H16 -0.06 4.38 5.18; H17 -0.44 3.00 4.11; N18 2.70 1.55 2.11; C19 3.62 0.56 2.73; H20 3.61 -0.28 2.00; C21 5.10 0.94 2.87; H22 5.44 1.63 2.08; H23 5.33 1.42 3.83; H24 5.72 0.03 2.80; C25 3.07 -0.05 4.02; H26 3.02 0.67 4.85; H27 2.07 -0.46 3.87; H28 3.73 -0.87 4.34; H29 -0.07 -0.28 3.45; H30 -0.62 1.63 1.62; Cu(s) -1.57 -0.91 0.02; Cu(s) 0.98 -0.95 -0.05; Cu(s) -0.39 1.40 0.02; Cu(s) 1.01 3.60 0.26; Cu(s) 2.25 1.28 0.18"}}, "notes": ["Whatever has over nine atoms other than H is in a wider cell than the rest. Each energy is taken against its own cell's clean slab.", "No barrier was sought between the gas and its adsorbed state."], "run_times": ["a search for a fragment's poses with the learned potential PET-MAD (130 atoms): 2,020 s on 16 vCPUs (Intel Xeon).", "a search for a step's saddles with the learned potential PET-MAD (130 atoms): 6,182 s on 16 vCPUs (AMD EPYC).", "rev-vdW-DF2 search for a saddle and its ends in our DFT code, with the learned potential PET-MAD choosing the steps (130 atoms): 4,359 s on 16 vCPUs (AMD EPYC).", "rev-vdW-DF2 relaxation of a slab in our DFT code (100 atoms): 52 s on 16 vCPUs (AMD EPYC).", "rev-vdW-DF2 single point on a slab in our DFT code, with a search for lower electronic states, 3 runs (100 to 130 atoms): 39 to 1,161 s each on 16 vCPUs (AMD EPYC, Intel Xeon).", "r²SCAN+rVV10 single point on a slab in our DFT code, with a search for lower electronic states, 2 runs (100 to 130 atoms): 264 to 1,207 s each on 16 vCPUs (AMD EPYC, Intel Xeon).", "optB88-vdW single point on a slab in our DFT code, with a search for lower electronic states, 2 runs (100 to 130 atoms): 194 to 212 s each on 16 vCPUs (Intel Xeon).", "RPBE single point on a slab in our DFT code, with a search for lower electronic states, 2 runs (100 to 130 atoms): 78 to 118 s each on 16 vCPUs (Intel Xeon).", "searches for saddles and their ends with a learned potential, and not DFT (130 atoms): 42 s on one shared H100.", "rev-vdW-DF2 relaxation of a held top in our DFT code, with the learned potential PET-MAD choosing the steps (130 atoms): 453 s on 16 vCPUs (Intel Xeon).", "rev-vdW-DF2 force constants of an adsorbate by finite differences in our DFT code, 5 runs (130 atoms): 1,709 to 1,969 s each on 16 vCPUs (AMD EPYC, Intel Xeon)."]}